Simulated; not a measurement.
{"formula": "LaHgO2Br", "space_group": "P2_1/m", "property": "Bader charges", "method": {"name": "r²SCAN, with Bader's analysis of the density", "program": "our DFT code", "known_error": "In our tests on over 100 crystals, our DFT code's and VASP's mean charges of an element differed by 0.01 e in the median, and by about 0.3 e at most, in perchlorates, where our DFT code's match a calculation with all the electrons."}, "notes": ["A Bader charge is not an oxidation state: in a salt it's usually smaller, and in an alloy it also counts how the atoms share the space.", "Our own script averages the atoms' charges, and gives any maximum of the density on a bond between two like atoms of a non-metal or metalloid to those atoms.", "The values leave out spin–orbit coupling.", "The remaining notes are on the crystal's structure and ground state.", "The gap in r²SCAN is typically 20 to 30% too narrow, by our tests."], "structure": {"cell": {"a": 6.765, "b": 3.847, "c": 7.946, "beta": 98.17}, "sites": [["La", "2e", 0.1278, 0.25, 0.2071], ["Hg", "2e", 0.3766, 0.25, 0.8456], ["O", "2e", 0.0872, 0.25, 0.8875], ["O", "2e", 0.6718, 0.25, 0.8431], ["Br", "2e", 0.7641, 0.25, 0.455]], "relaxed_in": "r²SCAN", "starting_structure": "a calculated one from the Alexandria database"}, "values": {"mean_charges_e": {"La": 2.17, "Hg": 0.89, "O": -1.18, "Br": -0.7}, "mean_basin_volumes_Å3": {"La": 19.6, "Hg": 21.6, "O": 13.8, "Br": 33.6}}, "ground_state": {"method": "r²SCAN", "program": "our DFT code", "energy_above_hull_meV_per_atom": 20, "magnetic_order": "none"}, "run_times": {"this_property": ["Our DFT code, r²SCAN single point with Bader charges (10 atoms, 200 k-points): 13 s on 4 vCPUs (AMD EPYC)."]}}